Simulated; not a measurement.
{"formula": "Ba4TeSeI2", "space_group": "P2/m", "property": "band gap", "method": {"name": "HSE06, without phonons or spin–orbit coupling, but for the values that name the coupling", "program": "dft", "known_error": "In our tests HSE06 closed several narrow gaps, of up to 0.3 eV, and an optical one of 0.75 eV. A zero can also be false where the real crystal has a lower symmetry."}, "notes": ["The calculation keeps the crystal's symmetry, so it could miss a gap that needs orbitals or charges to order, or atoms to pair."], "values": {"band_gap_eV": 0.0, "band_gap_with_spin_orbit_eV": 0.0}, "structure": {"cell": {"a": 8.386, "b": 4.833, "c": 8.462, "beta": 109.23}, "sites": [["Ba", "2m", 0.2704, 0, 0.7788], ["Ba", "2n", 0.2543, 0.5, 0.2289], ["Te", "1a", 0, 0, 0], ["Se", "1e", 0.5, 0.5, 0], ["I", "1f", 0, 0.5, 0.5], ["I", "1g", 0.5, 0, 0.5]], "relaxed_in": "r²SCAN+rVV10", "starting_structure": "a calculated one from the Alexandria database"}, "ground_state": {"method": "r²SCAN+rVV10", "program": "dft", "energy_above_hull_meV_per_atom": 6, "band_gap_eV": 0.0, "band_gap_with_spin_orbit_eV": 0.0, "magnetic_order": "none"}, "notes_on_the_results": {"notes": ["When HSE06 is made self-consistent with spin–orbit coupling, there is still no gap."]}, "run_times": {"this_property": ["HSE06 single point with band energies (8 atoms, 54 k-points, bands at 13 k-points): 30 s on 16 vCPUs (AMD EPYC).", "r²SCAN+SOC single point with band energies (8 atoms, 100 k-points, with a search for the band edges over many further k-points): 17 s on 16 vCPUs (AMD EPYC).", "HSE06+SOC single point with band energies (8 atoms, 54 k-points, bands at 1 k-point): 89 s on 32 vCPUs (AMD EPYC).", "r²SCAN single point (8 atoms, 32 k-points): 9 s on 4 vCPUs (AMD EPYC).", "r²SCAN single point (8 atoms, 250 k-points): 9 s on 16 vCPUs (AMD EPYC).", "r²SCAN single point with band energies (8 atoms, 128 k-points, bands at 236 k-points): 15 s on 16 vCPUs (AMD EPYC).", "Together these used 67 vCPU-minutes."]}}